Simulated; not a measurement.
{"material": "amorphous Hf₅₁Mg₂₆Lu₂₃ oxide", "family": "amorphous high-κ oxides", "design": {"base": "Hf", "second": "Lu", "second_percent": 23, "third": "Mg", "third_percent": 26, "fourth": null, "fourth_percent": 0, "nitrogen": 0}, "nominal_atomic_percent": {"Hf": 19.43, "Lu": 8.76, "Mg": 9.9, "O": 61.9}, "method": "One cell of this glass, which learned potentials quenched from the melt and DFT then relaxed. One cell's values scatter about the glass's. Springs kept the hot anions from pairing. So fast a quench leaves more disorder than a real glass has, and the composition may really crystallise or unmix. VASP then calculated the cells in r²SCAN+rVV10 at one k-point, without spin. A cell counts as relaxed if no force is over 0.15 eV/Å. A learned potential proposes how the ions follow a strain or a field, and directions in which it slides are pinned. That can leave one cell's modulus a fifth too high. The moduli are Voigt's averages, an upper bound. Neighbours are counted within 1.32 times the cation's usual distance to its three nearest anions, and their means are over the cations. The mean bond length averages each kind of bond's median. The formation energy is from the elements' crystals and molecules, whose runs had their own cutoff and k-meshes, with no correction. The electrons' responses are plain r²SCAN's. The spectrum is of independent electrons on a finer mesh, with the empty bands raised by HSE06's shift. Tauc's line is fitted where α is 30,000 to 200,000 per cm, and no gap is given where it ends well below the cells' lowest transitions. The index is at 633 nm, from ε∞ in a finite field, with that spectrum's dispersion.", "check_against_measurements": {"summary": "Against measurements on dense films and bulk glasses of oxides and oxynitrides, this method's mean error, and its root-mean-square error in a change, were: density 1% low and 5% (45 cases); Young's modulus 18% low and 21% (29 cases); index 1% high and 3% (34 cases); dielectric constant κ 3% low and 37% (76 cases); Tauc gap 13% low and 23% (31 cases, and 1 with no value). Over amorphous materials of all sorts, they were 1% high and 2% for 50 bond lengths, and 1% high and 13% for 53 coordination numbers. No formation energy or thermal conductivity was compared.", "properties": {"density": {"bar": "met", "least_change_taken_as_resolved": "12%"}, "Young's modulus": {"bar": "missed, with an error in a change of 21% (23% among films), against a bar of 11% and 64% for predicting no change", "least_change_taken_as_resolved": "26%"}, "refractive index": {"bar": "missed, with an error in a change of 4.1% among films, against a bar of 3.5% and 19% for predicting no change", "least_change_taken_as_resolved": "7%"}, "dielectric constant κ": {"bar": "missed, with an error in a change of 37% (45% among films), against a bar of 15% and 90% for predicting no change", "least_change_taken_as_resolved": "57%"}, "Tauc gap": {"bar": "missed, with an error in a change of 23%, against a bar of 9% and 39% for predicting no change", "least_change_taken_as_resolved": "26%"}, "mean bond length": {"bar": "missed, with an error in a change of 2.7% among films, against a bar of 2% and 22% for predicting no change", "least_change_taken_as_resolved": "4%"}, "mean coordination number": {"bar": "missed, with an error in a change of 13% (15% among films), against a bar of 10% and 69% for predicting no change", "least_change_taken_as_resolved": "17%"}}}, "atoms_in_the_cell": {"Hf": 20, "Lu": 8, "Mg": 10, "O": 62}, "density_g_per_cm3": 8.271, "youngs_modulus_gpa": 151.793, "mean_coordination": 5.921, "mean_bond_length_angstrom": 2.126, "formation_energy_ev_per_atom": -3.57, "static_dielectric_constant": 17.777, "refractive_index": 1.991, "tauc_gap_ev": 5.571, "bulk_modulus_gpa": 136.058, "shear_modulus_gpa": 57.757, "electronic_dielectric_constant": 3.856, "hse06_gap_between_levels_at_gamma_ev": 5.333, "failures": [], "structure_from_the_learned_potential": {"cubic_cell_side_angstrom": 10.808, "positions_angstrom": {"Hf": [[0.748, 9.841, 2.238], [2.08, 8.973, 10.136], [7.708, 10.494, 7.814], [9.995, 4.581, 9.148], [6.715, 7.708, 7.477], [4.611, 5.631, 2.049], [4.607, 1.466, 3.315], [2.497, 4.839, 10.191], [5.039, 9.618, 5.311], [7.45, 1.291, 4.987], [9.227, 6.703, 5.936], [6.04, 4.809, 9.781], [0.841, 6.645, 1.348], [4.344, 9.468, 1.639], [8.131, 2.165, 9.744], [5.281, 2.624, 6.862], [1.985, 0.678, 5.515], [1.452, 8.649, 7.165], [7.874, 8.904, 2.778], [10.162, 4.042, 3.672]], "Lu": [[9.894, 9.629, 5.112], [4.423, 10.478, 8.725], [9.464, 9.58, 10.376], [1.824, 6.577, 4.482], [2.122, 4.345, 6.79], [5.414, 5.512, 5.166], [8.507, 5.685, 1.14], [9.288, 1.611, 2.066]], "Mg": [[10.25, 1.348, 7.308], [0.801, 2.199, 0.601], [2.237, 1.881, 8.801], [2.344, 3.647, 3.159], [7.977, 4.096, 6.702], [6.932, 3.61, 3.23], [6.401, 8.039, 10.703], [6.361, 0.572, 0.551], [4.367, 2.671, 0.568], [3.835, 6.783, 7.914]], "O": [[4.083, 3.999, 6.015], [0.449, 8.772, 8.862], [4.49, 9.16, 10.435], [4.59, 0.852, 1.349], [6.394, 9.553, 1.485], [2.779, 1.902, 4.135], [6.901, 9.98, 4.469], [3.693, 5.792, 3.91], [4.376, 3.346, 2.526], [8.901, 0.345, 6.135], [5.169, 1.024, 5.315], [6.247, 5.418, 3.223], [2.428, 9.873, 1.21], [9.166, 3.017, 7.982], [5.677, 6.723, 8.851], [6.35, 3.92, 7.962], [0.301, 8.566, 0.604], [3.115, 9.934, 6.151], [2.275, 5.196, 1.671], [9.264, 0.433, 8.857], [2.312, 6.617, 6.594], [4.152, 10.17, 3.572], [3.563, 4.96, 8.532], [1.263, 7.933, 2.928], [5.153, 7.607, 5.973], [8.694, 7.783, 4.198], [7.631, 8.767, 9.213], [3.101, 8.502, 8.363], [6.493, 0.468, 9.336], [0.537, 10.39, 6.622], [4.376, 4.643, 0.182], [2.341, 0.018, 9.366], [2.478, 2.763, 10.621], [6.696, 3.351, 5.235], [8.585, 3.824, 2.252], [6.392, 6.116, 0.603], [9.241, 4.825, 5.272], [9.365, 10.179, 2.925], [8.25, 0.729, 0.452], [6.992, 1.453, 7.021], [4.02, 1.713, 8.048], [2.183, 6.859, 10.474], [9.131, 2.186, 4.221], [8.073, 4.644, 9.976], [0.041, 0.424, 0.974], [9.869, 2.781, 10.584], [5.853, 9.641, 7.247], [1.354, 2.085, 6.897], [7.271, 6.093, 6.418], [1.214, 4.523, 4.681], [6.3, 2.803, 10.635], [9.741, 5.913, 7.726], [0.202, 7.796, 5.704], [4.388, 7.567, 2.001], [1.127, 4.103, 8.779], [8.447, 8.586, 6.767], [10.441, 5.696, 10.806], [0.863, 10.624, 4.096], [10.341, 5.797, 2.668], [6.688, 1.643, 3.046], [8.47, 7.962, 1.104], [0.483, 2.839, 2.446]]}}, "structure_relaxed_by_dft": {"cubic_cell_side_angstrom": 10.76, "positions_angstrom": {"Hf": [[0.682, 9.82, 2.221], [1.943, 8.98, 10.073], [7.689, 10.437, 7.705], [9.979, 4.467, 9.085], [6.634, 7.684, 7.508], [4.616, 5.621, 2.02], [4.677, 1.462, 3.253], [2.333, 4.704, 10.268], [5.089, 9.592, 5.272], [7.465, 1.322, 4.951], [9.244, 6.643, 6.03], [6.06, 4.847, 9.745], [0.953, 6.636, 1.367], [4.231, 9.408, 1.654], [7.973, 2.029, 9.637], [5.201, 2.641, 6.779], [2.021, 0.72, 5.44], [1.512, 8.665, 7.109], [7.866, 8.745, 2.829], [10.076, 4.044, 3.648]], "Lu": [[9.872, 9.561, 5.068], [4.32, 10.466, 8.58], [9.357, 9.556, 10.374], [1.854, 6.577, 4.509], [1.958, 4.353, 6.827], [5.37, 5.521, 5.191], [8.548, 5.666, 1.092], [9.051, 1.654, 1.995]], "Mg": [[10.245, 1.322, 7.252], [0.702, 2.159, 0.588], [2.203, 1.936, 8.819], [2.262, 3.6, 3.118], [7.887, 4.019, 6.663], [6.763, 3.68, 3.171], [6.279, 7.938, 10.692], [6.224, 0.067, 0.316], [4.475, 2.673, 0.559], [3.573, 6.722, 8.34]], "O": [[3.961, 3.999, 5.995], [0.407, 8.731, 8.774], [4.73, 9.405, 10.41], [4.684, 0.837, 1.327], [6.298, 9.275, 1.657], [2.824, 1.898, 3.995], [6.957, 9.968, 4.473], [3.731, 5.889, 3.892], [4.6, 3.39, 2.523], [8.892, 0.339, 6.102], [5.179, 1.043, 5.266], [6.252, 5.557, 3.261], [2.362, 9.915, 1.153], [9.065, 2.978, 7.97], [5.518, 6.745, 8.894], [6.249, 3.905, 7.942], [0.281, 8.477, 0.602], [3.17, 9.947, 6.169], [2.337, 5.157, 1.729], [9.218, 0.399, 8.795], [2.404, 6.7, 6.613], [4.153, 10.114, 3.554], [3.28, 4.856, 8.532], [1.301, 7.949, 2.937], [5.357, 7.636, 5.8], [8.702, 7.673, 4.271], [7.507, 8.769, 9.219], [3.109, 8.559, 8.411], [6.435, 0.575, 9.183], [0.584, 10.385, 6.56], [4.332, 4.647, 0.126], [2.224, 0.059, 9.276], [2.509, 2.684, 0.008], [6.604, 3.39, 5.189], [8.474, 3.864, 2.275], [6.369, 6.063, 0.688], [9.124, 4.824, 5.235], [9.334, 10.064, 2.907], [8.071, 0.554, 0.427], [6.999, 1.512, 6.959], [3.934, 1.747, 7.971], [2.262, 6.862, 10.363], [9.146, 2.199, 4.22], [8.127, 5.073, 9.763], [10.683, 0.386, 0.902], [9.593, 2.752, 10.635], [5.824, 9.631, 7.21], [1.313, 2.132, 6.71], [7.35, 6.024, 6.669], [1.178, 4.547, 4.631], [6.395, 2.968, 10.584], [10.279, 5.676, 7.537], [0.238, 7.783, 5.707], [4.107, 7.485, 1.683], [1.077, 3.639, 8.866], [8.419, 8.522, 6.817], [0.058, 5.383, 10.724], [0.895, 10.599, 4.048], [10.313, 5.799, 2.564], [6.767, 1.662, 3.027], [8.474, 7.897, 1.104], [0.428, 2.836, 2.414]]}}, "run_times": ["melt and quench on the learned potential PET-MAD-S 1.6 (with VASP's single points, to correct its pressure), 6 runs (97 to 102 atoms): 7,687 to 12,586 s each on 4 vCPUs (AMD EPYC).", "r²SCAN+rVV10 relaxation in VASP, 6 runs (97 to 102 atoms): 1,130 to 5,056 s each on 16 vCPUs (AMD EPYC).", "r²SCAN response to a field in VASP, 4 runs (97 to 102 atoms): 2,420 to 4,244 s each on 16 vCPUs (AMD EPYC).", "r²SCAN+rVV10 force constants in VASP, 4 runs (97 to 102 atoms): 1,100 to 1,847 s each on 16 vCPUs (AMD EPYC).", "r²SCAN+rVV10 elastic constants in VASP, 5 runs (97 to 102 atoms): 1,272 to 3,055 s each on 16 vCPUs (AMD EPYC, Intel Xeon).", "HSE06 levels in VASP, 4 runs (97 to 102 atoms): 384 to 939 s each on 16 vCPUs (AMD EPYC).", "r²SCAN optical spectrum in VASP, 4 runs (97 to 102 atoms): 591 to 1,731 s each on 16 vCPUs (AMD EPYC, Intel Xeon).", "r²SCAN+rVV10 elastic constants in VASP, with no result: 2,591 s on 16 vCPUs (AMD EPYC)."]}